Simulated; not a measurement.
{"formula": "Hf3Zn7Al2", "space_group": "R-3m", "property": "electric field gradients and quadrupole couplings", "method": {"name": "r²SCAN", "program": "dft", "known_error": "In our tests on 74 crystals, none a known magnet or with a U, 83 quadrupole couplings lay typically 10% from the measured ones, but small ones can be far off, and in four salts with nearly degenerate d orbitals Fe's Mössbauer splittings were mostly 1.6 to 3 times too large."}, "notes": ["The gradients are for atoms at rest. Vzz is the tensor's principal value of largest size. A coupling is the size of eQVzz/h, for the isotope's tabulated quadrupole moment Q (Stone, IAEA, INDC(NDS)-0833, 2021). A site's number counts its element's sites in the structure's order.", "Spin–orbit coupling is left out, which can move the gradients at and beside Hf. In our tests it moved some heavy elements' by next to nothing, and Bi's in Bi₂Se₃ by over half.", "The gradients are those of the magnetic state, whose order, uneven filling of the orbitals or slight distortion can give a site a gradient or an asymmetry that the structure's symmetry forbids. Where it makes a site's atoms differ, the largest is given. An NQR line leaves out the hyperfine field of that order, which would split it."], "caution": "Some of these results are doubtful; see the notes after them.", "values": {"sites": {"Hf1": {"Vzz_1e21_V_per_m2": 1.58, "asymmetry": 0.0, "isotope": "177Hf", "quadrupole_coupling_size_MHz": 129, "highest_NQR_line_MHz": 27.7}, "Hf2": {"Vzz_1e21_V_per_m2": 6.39, "asymmetry": 0.0, "isotope": "177Hf", "quadrupole_coupling_size_MHz": 521, "highest_NQR_line_MHz": 112}, "Zn1": {"Vzz_1e21_V_per_m2": 3.19, "asymmetry": 0.0, "isotope": "67Zn", "quadrupole_coupling_size_MHz": 9.4, "highest_NQR_line_MHz": 2.82}, "Zn2": {"Vzz_1e21_V_per_m2": 1.88, "asymmetry": 0.33, "isotope": "67Zn", "quadrupole_coupling_size_MHz": 5.55, "highest_NQR_line_MHz": 1.63}, "Al": {"Vzz_1e21_V_per_m2": -0.35, "asymmetry": 0.0, "Vzz_axis": "along c", "isotope": "27Al", "quadrupole_coupling_size_MHz": 1.25, "highest_NQR_line_MHz": 0.376}}}, "structure": {"cell": {"a": 5.167, "c": 24.597}, "sites": [["Hf", "3a", 0, 0, 0], ["Hf", "6c", 0, 0, 0.1417], ["Zn", "3b", 0, 0, 0.5], ["Zn", "18h", 0.163, 0.837, 0.248], ["Al", "6c", 0, 0, 0.3347]], "relaxed_in": "r²SCAN", "starting_structure": "a calculated one from the Alexandria database"}, "ground_state": {"method": "r²SCAN", "program": "dft", "energy_above_hull_meV_per_atom": 71, "magnetic_order": "ferrimagnetic", "kind_of_order_is_decided_in_this_method": false}, "notes_on_the_results": {"notes": ["At Al, a coarser mesh of k-points changes the gradient by 12%.", "By Löwdin's projections, Al's p orbital along the axis of Vzz holds 1.14 electrons, and the two across it 0.93 each on average. These counts move charge from anions to cations, so they compare only between sites with like neighbours, and to about 0.03 electron. In our tests such counts followed large changes of a gradient, but not always those of about 10%.", "At Hf1, Hf2, Zn1 and Zn2, a coarser mesh of k-points may change the gradient by up to a quarter, or by 0.04 × 10²¹ V/m² where it is small.", "The remaining notes are on the crystal's structure and ground state.", "The magnetic order is undecided, since the lowest states are too close to rank with confidence. DFT often gives a metal weak moments that the real one lacks, so this one's may not be real."]}, "run_times": {"this_property": ["r²SCAN single point with electric field gradients, 2 runs (12 atoms, spin-polarised): 47 s (500 k-points) and 2.1 min (1,323 k-points) on 16 vCPUs (Intel Xeon).", "r²SCAN single point (12 atoms, 500 k-points, spin-polarised): 56 s on 16 vCPUs (Intel Xeon).", "Together these used 61 vCPU-minutes."]}}